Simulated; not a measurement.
{"formula": "NiSnSbO6", "space_group": "C2/c", "property": "orbital make-up of the electronic states", "method": {"name": "r²SCAN+U (U = 2.4 eV on Ni), with Löwdin's projections of the states", "program": "our DFT code", "known_error": "In our tests on eleven compounds of Cr to Ni, VASP's U, which acts on other orbitals than our DFT code's, gave the d states 1 to 9 points more of the valence edge, in one made the lowest empty state another band's, and moved the d states' centre up by up to 0.4 eV and the anion's p down by up to 0.6 in the five where those were compared, while another choice of orbitals often changes a share by 10 to 60% of itself."}, "notes": ["Our DFT code projects the states on free atoms' orbitals, made orthogonal by Löwdin's method, and our own script averages over energy, so counts and shares are approximate.", "A shell's centre is the mean energy of the middle 80% of its filled states, over all its element's atoms, and its marks are the means around their 10% and 90% points. Its count includes its share of the bonds, so a formally empty shell has one too.", "What a shell has below the lowest energy that is counted, as in the 2s bands of N, O and F, is left out, so its count can be short.", "Energies are from the valence-band top, and states are counted down to −12 eV, or −17 for Sn 5s and Sb 5s. A shell may have gaps between its marks, so its centre is a mean and needn't be a level. Weight in a distant band can pull a mark far out, and the centre too.", "The U lowers the filled states of the shell that it acts on and raises the empty ones, so these figures depend on its size.", "The shares of the highest filled and the lowest empty state are means over any states that are degenerate with them. Those within 0.3 eV can differ, since a flatter band nearby can outweigh that state.", "The rest of the states lies in shells that aren't named, such as most elements' outer s, or in no orbital, as between the atoms. Most metals' empty p shells aren't projected on, so their neighbours' counts and shares take in part of that weight.", "These states are calculated without spin–orbit coupling, which would split Sb 5p and Sn 5p.", "The remaining notes are on the crystal's structure and ground state.", "In our tests on oxides, the gap in r²SCAN with a U missed measured ones by 0.5 eV on average, and was about as often too wide as too narrow.", "r²SCAN+U can choose the wrong magnetic order, or give one to a crystal that really has none."], "caution": "The crystal's structure or ground state is in some doubt; see the notes after the results.", "structure": {"cell": {"a": 5.377, "b": 9.015, "c": 8.562, "beta": 94.18}, "sites": [["Ni", "4a", 0, 0, 0], ["Sn", "4e", 0, 0.3281, 0.25], ["Sb", "4e", 0, 0.6733, 0.25], ["O", "8f", 0.1322, 0.4945, 0.6176], ["O", "8f", 0.1582, 0.1702, 0.63], ["O", "8f", 0.1736, 0.1641, 0.1313]], "relaxed_in": "r²SCAN+U (U = 2.4 eV on Ni)", "starting_structure": "a calculated one from the Alexandria database"}, "values": {"filled_shells": {"Ni 3d": {"electrons_per_atom": 8.1, "centre_eV": -2.45, "lower_mark_eV": -4.8, "upper_mark_eV": -0.7}, "Sn 5s": {"electrons_per_atom": 0.6, "centre_eV": -6.47, "lower_mark_eV": -7.9, "upper_mark_eV": -4.5}, "Sn 5p": {"electrons_per_atom": 0.8, "centre_eV": -3.94, "lower_mark_eV": -5.5, "upper_mark_eV": -2.0}, "Sb 5s": {"electrons_per_atom": 0.7, "centre_eV": -8.06, "lower_mark_eV": -8.3, "upper_mark_eV": -6.1}, "Sb 5p": {"electrons_per_atom": 1.0, "centre_eV": -4.56, "lower_mark_eV": -5.7, "upper_mark_eV": -2.5}, "O 2p": {"electrons_per_atom": 5.0, "centre_eV": -2.65, "lower_mark_eV": -5.8, "upper_mark_eV": -0.6}}, "shares_within_0.3_eV_of_the_valence_band_top_percent": {"O 2p": 78, "Ni 3d": 19, "the rest": 2}, "shares_within_0.3_eV_of_the_conduction_band_bottom_percent": {"O 2p": 93, "Ni 3d": 3, "the rest": 2}, "shares_of_the_highest_filled_state_percent": {"O 2p": 79, "Ni 3d": 20, "the rest": 1}, "shares_of_the_lowest_empty_state_percent": {"O 2p": 91, "Ni 3d": 3, "Sn 5p": 1, "Sb 5p": 1, "the rest": 4}}, "ground_state": {"method": "r²SCAN+U", "program": "our DFT code", "energy_above_hull_meV_per_atom": 207, "magnetic_order": "antiferromagnetic", "kind_of_order_is_decided_in_this_method": false}, "notes_on_the_results": {"notes": ["The remaining notes are on the crystal's structure and ground state.", "The crystal's relaxation began in space group P-31c with 18 atoms in the primitive cell, and didn't keep that symmetry.", "Against the structure on which the magnetic orders were first compared, the lowest one's relaxation strains the crystal by up to 4.7% and shifts atoms by up to 0.16 Å."]}, "run_times": {"this_property": ["Our DFT code, r²SCAN+U single point with density of states (36 atoms, 96 k-points, 462-point k-mesh for the density of states, spin-polarised): 8.2 min on 16 vCPUs (AMD EPYC)."]}}